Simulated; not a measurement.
{"formula": "NbCoSi", "space_group": "Pnma", "property": "Bader charges", "method": {"name": "r²SCAN, with Bader's analysis of the density", "program": "our DFT code", "known_error": "In our tests on over 100 crystals, our DFT code's and VASP's mean charges of an element differed by 0.01 e in the median, and by about 0.3 e at most, in perchlorates, where our DFT code's match a calculation with all the electrons."}, "notes": ["A Bader charge is not an oxidation state: in a salt it's usually smaller, and in an alloy it also counts how the atoms share the space.", "Our own script averages the atoms' charges, and gives any maximum of the density on a bond between two like atoms of a non-metal or metalloid to those atoms.", "Electrons between the atoms, as in an electride, count as an atom's unless the density has a maximum there."], "structure": {"cell": {"a": 6.214, "b": 3.638, "c": 6.998}, "sites": [["Nb", "4c", 0.0192, 0.25, 0.1805], ["Co", "4c", 0.14, 0.25, 0.5633], ["Si", "4c", 0.276, 0.25, 0.8835]], "relaxed_in": "r²SCAN", "starting_structure": "a calculated one from the Materials Project"}, "values": {"mean_charges_e": {"Nb": 1.18, "Co": -0.65, "Si": -0.53}, "mean_basin_volumes_Å3": {"Nb": 13.4, "Co": 12.5, "Si": 13.7}}, "ground_state": {"method": "r²SCAN", "program": "our DFT code", "energy_above_hull_meV_per_atom": 0, "magnetic_order": "none"}, "run_times": {"this_property": ["Our DFT code, r²SCAN single point with Bader charges (12 atoms, 588 k-points): 15 s on 16 vCPUs (AMD EPYC)."]}}